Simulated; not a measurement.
{"formula": "PtSeS", "space_group": "C2/m", "property": "orbital make-up of the electronic states", "method": {"name": "r²SCAN+rVV10, with Löwdin's projections of the states", "program": "our DFT code", "known_error": "In our tests on 61 crystals, our DFT code and VASP agreed within 0.05 eV on a centre and 1 point on a share nine times in ten, but another choice of orbitals often changes a share by 10 to 60% of itself, and typically moves a centre by 0.1 eV, or by 0.3 for an early metal's d and 0.7 for a metal's p."}, "notes": ["Our DFT code projects the states on free atoms' orbitals, made orthogonal by Löwdin's method, and our own script averages over energy, so counts and shares are approximate.", "A shell's centre is the mean energy of the middle 80% of its filled states, over all its element's atoms, and its marks are the means around their 10% and 90% points. Its count includes its share of the bonds, so a formally empty shell has one too.", "Energies are from the valence-band top, and states are counted down to −12 eV, or −17 for Se 4p and S 3p. A shell may have gaps between its marks, so its centre is a mean and needn't be a level. Weight in a distant band can pull a mark far out, and the centre too.", "The shares of the highest filled and the lowest empty state are means over any states that are degenerate with them. Those within 0.3 eV can differ, since a flatter band nearby can outweigh that state.", "The rest of the states lies in shells that aren't named, such as most elements' outer s, or in no orbital, as between the atoms. Most metals' empty p shells aren't projected on, so their neighbours' counts and shares take in part of that weight.", "These states are calculated without spin–orbit coupling, which would split Pt 5d and Se 4p."], "caution": "The crystal's structure or ground state is in some doubt; see the notes after the results.", "structure": {"cell": {"a": 11.55, "b": 3.601, "c": 6.246, "beta": 99.29}, "sites": [["Pt", "2a", 0, 0, 0], ["Pt", "2d", 0, 0.5, 0.5], ["Se", "4i", 0.1222, 0, 0.3709], ["S", "4i", 0.3965, 0, 0.1375]], "relaxed_in": "r²SCAN+rVV10", "starting_structure": "a calculated one from the Alexandria database"}, "values": {"filled_shells": {"Pt 5d": {"electrons_per_atom": 8.3, "centre_eV": -4.02, "lower_mark_eV": -6.1, "upper_mark_eV": -1.6}, "Se 4p": {"electrons_per_atom": 4.3, "centre_eV": -3.22, "lower_mark_eV": -6.1, "upper_mark_eV": -0.7}, "S 3p": {"electrons_per_atom": 4.4, "centre_eV": -3.52, "lower_mark_eV": -6.4, "upper_mark_eV": -0.9}}, "shares_within_0.3_eV_of_the_valence_band_top_percent": {"Se 4p": 48, "S 3p": 37, "Pt 5d": 13, "the rest": 2}, "shares_within_0.3_eV_of_the_conduction_band_bottom_percent": {"Se 4p": 36, "Pt 5d": 34, "S 3p": 21, "the rest": 9}, "shares_of_the_highest_filled_state_percent": {"Se 4p": 58, "S 3p": 40, "the rest": 1}, "shares_of_the_lowest_empty_state_percent": {"Se 4p": 37, "Pt 5d": 35, "S 3p": 20, "the rest": 8}}, "ground_state": {"method": "r²SCAN+rVV10", "program": "our DFT code", "energy_above_hull_meV_per_atom": 15, "magnetic_order": "none"}, "notes_on_the_results": {"notes": ["The remaining notes are on the crystal's structure and ground state.", "At its size, the gap in r²SCAN+rVV10 is typically 20 to 40% too narrow, by our tests, and can be under half the real one."]}, "run_times": {"this_property": ["Our DFT code, r²SCAN+rVV10 single point with density of states (6 atoms, 405 k-points, 2,304-point k-mesh for the density of states): 22 s on 16 vCPUs (AMD EPYC)."]}}